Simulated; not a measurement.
{"formula": "Cs3LiTi7O16", "space_group": "P1", "property": "point defect", "of": {"defect": "O vacancy", "site": ["O", "1a", 0.1521, 0.4391, 0.2325]}, "method": {"name": "r²SCAN supercell at one k-point, searched from several starting structures in PBEsol, corrected for its size, and set against HSE06's band edges", "program": "VASP 6.6.1, with our DFT code for the band edges and the permittivity, and pydefect 0.10.1 for the correction", "known_error": "Seven anion vacancies' levels were 0.6 eV from measured ones on average; formation energies were 0.5 eV off for Schottky and Frenkel pairs, nearly all in halides, and a like calculation of neutral oxygen vacancies was 0.8 eV off."}, "notes": ["In such a compound of Ti, HSE06's gap may be too wide as well as too narrow, and the levels' depths err with it. The edges' error also passes into the formation energies of charged states, and of those with a shallow or localised carrier.", "The remaining notes are on the crystal's structure and ground state.", "In a wide-gap oxide of Ti, V, Nb, Ta, Mo or W, the gap in r²SCAN is typically 0 to 15% below the measured edge of absorption, by our tests."], "caution": "Some of these results are doubtful; see the notes after them.", "structure": {"cell": {"a": 7.06, "b": 7.089, "c": 8.819, "alpha": 103.73, "beta": 89.93, "gamma": 114.7}, "sites": [["Cs", "1a", 0, 0, 0], ["Cs", "1a", 0.311, 0.6888, 1.0077], ["Cs", "1a", 0.6946, 0.318, 1.0157], ["Li", "1a", 0.0445, 0.6405, 0.3747], ["Ti", "1a", -0.0431, 0.3567, 0.6179], ["Ti", "1a", 0.2035, 0.0981, 0.6194], ["Ti", "1a", 0.285, 0.3971, 0.3735], ["Ti", "1a", 0.449, 0.8498, 0.6183], ["Ti", "1a", 0.5464, 0.145, 0.3906], ["Ti", "1a", 0.7107, 0.6037, 0.6191], ["Ti", "1a", 0.803, 0.8811, 0.3741], ["O", "1a", 0.0545, 0.1639, 0.4429], ["O", "1a", 0.1521, 0.4391, 0.2325], ["O", "1a", 0.0967, 0.272, 0.752], ["O", "1a", 0.2063, 0.5736, 0.5653], ["O", "1a", 0.3134, 0.9241, 0.4522], ["O", "1a", 0.3347, 1.0096, 0.7559], ["O", "1a", 0.3989, 0.2137, 0.2563], ["O", "1a", 0.4502, 0.3349, 0.5756], ["O", "1a", 0.5532, 0.6628, 0.4389], ["O", "1a", 0.6023, 0.7772, 0.7509], ["O", "1a", 0.6567, 0.9834, 0.2566], ["O", "1a", 0.6967, 0.0887, 0.5751], ["O", "1a", 0.7976, 0.4111, 0.4523], ["O", "1a", 0.8911, 0.7357, 0.233], ["O", "1a", 0.8667, 0.5418, 0.7556], ["O", "1a", 0.9388, 0.8413, 0.565]], "relaxed_in": "r²SCAN", "starting_structure": "a guess, made by putting other elements into another crystal's structure, and relaxing or resizing it with learned potentials"}, "values": {"host_band_gap_eV": 4.56, "stable_charges": [2, 1, 0], "further_charges_may_be_stable": true, "transition_levels": [{"charges": "+2/+1", "above_valence_band_eV": 3.54, "below_conduction_band_eV": 1.02, "kind": "electron localised at the defect"}, {"charges": "+1/0", "above_valence_band_eV": null, "below_conduction_band_eV": null}], "formation_energy_with_fermi_level_at_valence_band_top_eV": {"+2": -6.44, "+1": -2.9, "0": null}, "formation_energy_with_fermi_level_in_mid_gap_eV": -1.88, "growth_for_these_energies": {"favours_the_defect": "most", "chemical_potentials_from_elements_at_0_K_eV": {"O": -4.62}, "in_equilibrium_with": ["solid TiO from the Materials Project", "solid Cs₂Ti₂O₅ (structure by analogy)", "solid LiTiO₂ from the Materials Project"]}, "opposite_growth": {"chemical_potentials_from_elements_at_0_K_eV": {"O": -1.1}, "in_equilibrium_with": ["O₂ gas at 1000 K and 1 bar"], "adds_to_formation_energy_eV": 3.52}, "unpaired_electrons": {"+2": 0, "+1": 1}, "capture_of_a_carrier": {"charge_before": 1, "captures": "hole", "zero_phonon_line_eV": 3.54, "relaxation_energy_eV": 1.07, "mean_phonon_energy_meV": 79, "huang_rhys_factor": 13.4, "classical_barrier_to_nonradiative_capture_eV": 1.43, "emission_peak_if_radiative_eV": 2.47, "emission_width_at_300_K_eV": 0.72}}, "ground_state": {"method": "r²SCAN", "program": "our DFT code", "energy_above_hull_meV_per_atom": 0, "magnetic_order": "none"}, "notes_on_the_results": {"notes": ["Charges from +2 to 0 were calculated, in a supercell of 81 atoms whose images lie 10.3 Å apart. There, at one mean-value k-point, away from Γ, VASP relaxed eight defect structures with PBEsol, and then, with r²SCAN, the best at each charge that the defect held. A relaxation stops, often at its first step in the second functional, once it is predicted to gain under 4 meV more in the first or 8 meV in the second, and that gain is counted. One that runs out of steps may have up to 50 meV left. The size correction (after Kumagai and Oba) uses a static permittivity of 9 to 55 by axis. Of three sites it is on the one that is lowest at a charge of +2, by 0.31 and 0.51 eV in PBEsol. Its other charges were started only there, and on another site its levels may differ. Of the 16 sites that O has, only three were calculated.", "Aligned by the mean electrostatic potential, HSE06's valence-band top lies 0.68 eV below r²SCAN's, and its conduction-band bottom 0.56 eV above r²SCAN's, whose gap is 3.32 eV with the supercell's settings. Unless it is said below, a deep level stays put while those edges move, so its depth changes by that edge's shift.", "At the level (+2/+1) the electron is localised on a single Ti (one with 5 O neighbours). Its energy is taken from the orbital that it fills, in the distorted cell with that orbital empty, since r²SCAN would spread it out, and moves with the conduction-band bottom from r²SCAN to HSE06. The level (+1/0) isn't given: a further electron may well be held like the one before it, but this method can't show how deeply. It isn't known whether the defect can turn negative.", "At a charge of +2, its nearest Ti (at first 1.71 Å away) moves about 0.55 Å outwards, and its nearest Li (at first 2.06 Å away) moves about 0.3 Å outwards. At a charge of +1 the defect has the localised electron. 82% of its orbital is on one Ti. The Ti's 5 bonds to O, of 1.82 to 1.98 Å, lengthen by between 0.03 and 0.13 Å.", "At a charge of +1 the defect can capture a hole from the valence-band top, which frees 3.54 eV. The atoms then move, by 2.3 amu^½ Å in mass-weighted distance, and give 1.07 eV to phonons, so the emission peaks at 2.47 eV. Of that relaxation, 0.40 eV is the correction for the cell's size, mostly for the ions' polarisation beyond it. The motion and its forces are only those within the cell. By the forces that set off that motion, the phonons' mean energy is 79 meV, and so the Huang–Rhys factor is 13. That makes the band 0.69 eV wide at half its height in the cold, and 0.72 eV at 300 K. The two states' parabolas cross 1.4 eV up, which is the classical barrier to capture without light. Any error in HSE06's gap passes into these energies. Stiff modes rule the phonons' mean energy, so the Huang–Rhys factor is a lower bound. The hole is taken from its band's edge, though by this method it first traps itself in this crystal, by 0.66 eV, which would lower the zero-phonon line by as much. In our tests in GaN, this method's emission peaks were 0.15 to 0.9 eV too low.", "These further numbers aren't settled. A state at a charge of 0 isn't counted, since this method can't put a further, loosely held electron on the same footing as the trapped first one. If it is counted, then by r²SCAN's own states, at +2 and 0, without the trapped one, (+2/0) lies 0.22 eV below the conduction-band bottom. A carrier in a wide orbital is counted from its band edge there, and moves with it from r²SCAN to HSE06. The energy of so spread an electron depends on the cell. At its one k-point, the perfect crystal's lowest empty level lies 0.02 eV above the conduction-band bottom.", "By this method an electron also traps itself in the perfect crystal, by 0.56 eV, so no more than the rest of its depth binds it to the defect.", "These numbers aren't settled, and are only for information. With the Fermi level at the valence-band top, the formation energy came out at 1.62 eV or less at a charge of 0. A bound isn't a run's energy, but that of the next charge with a weakly bound carrier added.", "O₂ is taken as no richer than at 1000 K and 1 bar, and all else is at 0 K. With the Fermi level less than 3.22 eV above the valence-band top its energy is below zero, so it would form until it had pushed the Fermi level back.", "The remaining notes are on the crystal's structure and ground state.", "The crystal's relaxation moved far from the starting structure."]}, "run_times": {"this_property": ["Our DFT code, r²SCAN single point (27 atoms, 24 k-points): 28 s on 4 vCPUs (Intel Xeon).", "Our DFT code, HSE06 single point with band energies (27 atoms, 18 k-points, bands at 4 k-points): 3.1 min on 16 vCPUs (Intel Xeon).", "Our DFT code, r²SCAN single point with band energies (27 atoms, 48 k-points, bands at 4 k-points): 10 s on 16 vCPUs (AMD EPYC).", "Our DFT code, r²SCAN DFPT Γ-point phonons, permittivity and Born charges with their ground state (27 atoms, 24 k-points, further k-points of its own for the field's response): 76 s on 16 vCPUs (AMD EPYC).", "pydefect, finite-size charge corrections, 10 runs: 2 to 5 s each on 4 vCPUs, summing to 30 s.", "Its runs, timed or not, include those on the perfect crystal, and any on an element, but not those behind its hull of competing phases."]}}